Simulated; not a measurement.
{"formula": "Pd2VSe6", "space_group": "C2/m", "property": "magnetocrystalline anisotropy and orbital moments", "method": {"name": "r²SCAN with spin–orbit coupling, in the projected form, by second variation, summed by tetrahedra", "program": "dft", "known_error": "On 20 ferromagnetic metals in our tests, given their measured structures and orders, it had the measured easy direction for 16 and the anisotropy constant within a factor of two for 10, but another order can reverse its sign. r²SCAN has no unique form for spins that can tilt. On 60 random magnets with small cells, in the DFT code but with smearing, older PAW data and coarser k-meshes, the spin–orbit part in its multicollinear form, which we trust less, differed from the projected form's by a median of 21%, and had the other sign for 6. In the projected form, second variation came within 10% of self-consistent runs for 56 of the 58 of those that had both."}, "notes": ["The anisotropy is for 0 K, and includes the dipolar energy. We haven't tested the orbital moments against measurements.", "An element's sites are numbered as they come in the structure.", "The remaining notes are on the crystal's structure and ground state.", "Without a U, r²SCAN+rVV10 can turn an insulating sulfide or selenide with moments into a metal, as r²SCAN did GaV₄S₈ in our tests, though most such metals had no gap in HSE06 either.", "r²SCAN+rVV10 can give a metal moments that are too large, or that the real one lacks, and can choose the wrong order."], "caution": "The crystal's structure or ground state is in some doubt; see the notes after the results.", "structure": {"cell": {"a": 12.4, "b": 3.643, "c": 8.234, "beta": 98.16}, "sites": [["Pd", "4i", 0.332, 0, 0.6713], ["V", "2a", 0, 0, 0], ["Se", "4i", 0.1395, 0, 0.5265], ["Se", "4i", 0.1975, 0, 0.1289], ["Se", "4i", 0.4703, 0, 0.2014]], "relaxed_in": "r²SCAN+rVV10", "starting_structure": "a calculated one from the Alexandria database"}, "values": {"anisotropy_constant_MJ_per_m3": 0.29, "anisotropy_energy_meV_per_magnetic_atom": 0.33, "easy_axis": "[1 0 −0.41]", "hard_axis": "b", "direction_is_clear_of_the_k_point_error": true, "spin_magnetisation_T": 0.1, "orbital_moments_μB": {"spins along [1 0 −0.41]": {"Pd": 0.004, "V": -0.042, "Se1": -0.003, "Se2": 0.004, "Se3": 0.007}, "spins along [0.27 0 1]": {"Pd": 0.0, "V": -0.035, "Se1": -0.001, "Se2": 0.001, "Se3": 0.005}}}, "ground_state": {"method": "r²SCAN+rVV10", "program": "dft", "energy_above_hull_meV_per_atom": 41, "magnetic_order": "ferromagnetic", "kind_of_order_is_decided_in_this_method": false}, "notes_on_the_results": {"notes": ["Spin–orbit coupling is added to the collinear state by second variation. In r²SCAN the spin moments within atomic spheres are Pd 0.04, V 1.55, Se2 −0.05, Se3 −0.10 μB.", "The easiest direction is [1 0 −0.41]. Spins along [0.27 0 1] cost 0.331 meV per magnetic atom more, and along b, the hardest, 0.461. The barrier between the first two is K = 0.288 MJ/m³, to within about 0.047 from the k-points and how they are summed.", "In meV per magnetic atom, the energy along [0.27 0 1] less that along [1 0 −0.41] is made of +0.314 from spin–orbit coupling in second variation with smearing, +0.016 from removing the smearing and +0.001 from the dipolar fields between the atoms (without a sample's shape). Half the change in each element's spin–orbit energy is Pd +0.033, V +0.094, Se +0.150. That splits what two elements cause together equally between them, and would add up to the first part if second order were exact.", "Orbital moments are means over a site's atoms, projected on orthogonalised (Löwdin) atomic orbitals, in second variation, and positive where parallel to the atom's spin.", "The anisotropy field 2|K|/M would be 7.4 T and the hardness 6.12, but no field, magnetic hardness or energy product is given as a value where μ₀M is under 0.2 T.", "The dipolar part is summed over the spin density of the run without spin–orbit coupling. It leaves out each atom's field on itself, taking an atom to be all the points that lie nearest to it. With touching spheres as the atoms, it would be +0.002 meV per magnetic atom, in place of +0.001.", "In its projected form, r²SCAN sees the spin density only along the direction that is being tested, so a tilt of the spins away from that direction has no exchange field.", "The finest k-mesh has 1,800 points. The directions' energies are summed on it by tetrahedra, which have no smearing but converge more slowly with the k-mesh. The density, the spin and orbital moments and the elements' shares have a Gaussian smearing of 0.1 eV. The PAW data and the cutoff, of 495 eV, are the defaults of the DFT code.", "The remaining notes are on the crystal's structure and ground state.", "The magnetic order is undecided, since the lowest states are too close to rank with confidence."]}, "run_times": {"this_property": ["r²SCAN single point (9 atoms, 225 k-points, spin-polarised): 25 s on 8 vCPUs (Intel Xeon).", "NumPy and SciPy, dipolar sum over the spin density: 4 s on 8 vCPUs (Intel Xeon).", "r²SCAN single point with force-theorem magnetic anisotropy, continued from the converged state (9 atoms, 225 k-points, 1,800-point k-mesh for the non-self-consistent bands, spin-polarised): 3.9 min on 8 vCPUs (Intel Xeon).", "Together these used 35 vCPU-minutes."]}}